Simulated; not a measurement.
{"formula": "Sr2NiPd3Sb4", "space_group": "P-4m2", "property": "orbital make-up of the electronic states", "method": {"name": "r²SCAN, with Löwdin's projections of the states", "program": "our DFT code", "known_error": "In our tests on 61 crystals, our DFT code and VASP agreed within 0.05 eV on a centre and 1 point on a share nine times in ten, but another choice of orbitals often changes a share by 10 to 60% of itself, and typically moves a centre by 0.1 eV, or by 0.3 for an early metal's d and 0.7 for a metal's p."}, "notes": ["Our DFT code projects the states on free atoms' orbitals, made orthogonal by Löwdin's method, and our own script averages over energy, so counts and shares are approximate.", "A shell's centre is the mean energy of the middle 80% of its filled states, over all its element's atoms, and its marks are the means around their 10% and 90% points. Its count includes its share of the bonds, so a formally empty shell has one too.", "Energies are from the Fermi level, and states are counted down to −12 eV, or −17 for Sb 5s and Sb 5p. A shell may have gaps between its marks, so its centre is a mean and needn't be a level. Weight in a distant band can pull a mark far out, and the centre too.", "Densities of states are of both spins, and are converged to about 5%, except beside narrow peaks and in dips. Those at the Fermi level are averaged over about 0.1 eV, so beside a steep edge they take in its tail.", "The rest of the states lies in shells that aren't named, such as most elements' outer s, or in no orbital, as between the atoms. Most metals' empty p shells aren't projected on, so their neighbours' counts and shares take in part of that weight.", "The empty d shell of Sr is projected on for the shares, and not for the counts.", "The d shell of Sr is wide enough to take in part of the neighbours' states, so its weight at the Fermi level can be too high.", "These states are calculated without spin–orbit coupling, which would split Sb 5p."], "structure": {"cell": {"a": 4.618, "c": 10.748}, "sites": [["Sr", "2g", 0, 0.5, 0.2389], ["Ni", "1a", 0, 0, 0], ["Pd", "1b", 0.5, 0.5, 0], ["Pd", "2g", 0, 0.5, 0.6328], ["Sb", "1c", 0.5, 0.5, 0.5], ["Sb", "1d", 0, 0, 0.5], ["Sb", "2g", 0, 0.5, 0.8804]], "relaxed_in": "r²SCAN", "starting_structure": "a calculated one from the Alexandria database"}, "values": {"filled_shells": {"Ni 3d": {"electrons_per_atom": 9.0, "centre_eV": -1.47, "lower_mark_eV": -2.6, "upper_mark_eV": -0.6}, "Pd 4d": {"electrons_per_atom": 9.4, "centre_eV": -3.41, "lower_mark_eV": -4.8, "upper_mark_eV": -1.7}, "Sb 5s": {"electrons_per_atom": 1.7, "centre_eV": -9.68, "lower_mark_eV": -11.2, "upper_mark_eV": -3.8}, "Sb 5p": {"electrons_per_atom": 3.7, "centre_eV": -3.34, "lower_mark_eV": -5.5, "upper_mark_eV": -0.6}}, "states_at_the_fermi_level_per_eV_per_atom": 0.46, "mean_states_per_eV_per_atom_in_ranges_from_the_fermi_level": {"−1.5 to 0 eV": 0.79, "−0.3 to 0 eV": 0.56, "0 to 0.3 eV": 0.43, "0 to 1.5 eV": 0.35}, "shares_at_the_fermi_level_percent": {"Sb 5p": 38, "Ni 3d": 19, "Pd 4d": 16, "Sr 4d": 15, "Sb 5s": 4, "the rest": 7}, "states_at_the_fermi_level_per_eV_per_atom_of_its_element": {"Sr 4d": 0.35, "Ni 3d": 0.88, "Pd 4d": 0.25, "Sb 5s": 0.049, "Sb 5p": 0.44}}, "ground_state": {"method": "r²SCAN", "program": "our DFT code", "energy_above_hull_meV_per_atom": 26, "magnetic_order": "none"}, "notes_on_the_results": {"notes": ["Within 1.5 eV of the Fermi level the density of states, per eV and atom and averaged over about 0.1 eV, is highest (1.43) at −1.40 eV. Within 1.5 eV of the Fermi level it is lowest (0.20) at the upper end of that range."]}, "run_times": {"this_property": ["Our DFT code, r²SCAN single point with density of states, 2 runs (10 atoms, 256 k-points, 1,176-point k-mesh for the density of states): 43 to 51 s each on 16 vCPUs (AMD EPYC).", "Of these, the runs added for the analysis of the shells (methods run: r²SCAN) used 14 vCPU-minutes.", "Of these, the runs added for the analysis of the Fermi level (methods run: r²SCAN) used 11 vCPU-minutes.", "A calculation may also rest on runs that weren't added for it."]}}